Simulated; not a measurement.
{"formula": "Ca2Au5Zn12", "space_group": "R-3m", "property": "orbital make-up of the electronic states", "method": {"name": "r²SCAN, with Löwdin's projections of the states", "program": "our DFT code", "known_error": "In our tests on 61 crystals, our DFT code and VASP agreed within 0.05 eV on a centre and 1 point on a share nine times in ten, but another choice of orbitals often changes a share by 10 to 60% of itself, and typically moves a centre by 0.1 eV, or by 0.3 for an early metal's d and 0.7 for a metal's p."}, "notes": ["Our DFT code projects the states on free atoms' orbitals, made orthogonal by Löwdin's method, and our own script averages over energy, so counts and shares are approximate.", "A shell's centre is the mean energy of the middle 80% of its filled states, over all its element's atoms, and its marks are the means around their 10% and 90% points. Its count includes its share of the bonds, so a formally empty shell has one too.", "In our tests against measurement (in arXiv:1505.05245 and arXiv:2007.11150), r²SCAN put the d states of Zn and Cd 1.6 to 3.2 eV too high.", "Energies are from the Fermi level, and states are counted down to −12 eV, or −17 for Zn 3d. A shell may have gaps between its marks, so its centre is a mean and needn't be a level. Weight in a distant band can pull a mark far out, and the centre too.", "Densities of states are of both spins, and are converged to about 5%, except beside narrow peaks and in dips. Those at the Fermi level are averaged over about 0.1 eV, so beside a steep edge they take in its tail.", "The empty d shell of Ca is projected on for the shares, and not for the counts.", "The d shell of Ca is wide enough to take in part of the neighbours' states, so its weight at the Fermi level can be too high.", "These states are calculated without spin–orbit coupling, which would split Au 5d."], "caution": "Some of these results are doubtful; see the notes after them.", "values": {"filled_shells": {"Au 5d": {"electrons_per_atom": 9.8, "centre_eV": -5.07, "lower_mark_eV": -7.0, "upper_mark_eV": -3.2}, "Zn 3d": {"electrons_per_atom": 10.0, "centre_eV": -7.65, "lower_mark_eV": -8.2, "upper_mark_eV": -7.0}}, "states_at_the_fermi_level_per_eV_per_atom": 0.29, "mean_states_per_eV_per_atom_in_ranges_from_the_fermi_level": {"−1.5 to 0 eV": 0.32, "−0.3 to 0 eV": 0.33, "0 to 0.3 eV": 0.28, "0 to 1.5 eV": 0.28}, "shares_at_the_fermi_level_percent": {"Ca 3d": 20, "Au 5d": 6, "Zn 3d": 1, "the rest": 73}, "states_at_the_fermi_level_per_eV_per_atom_of_its_element": {"Ca 3d": 0.57, "Au 5d": 0.064, "Zn 3d": 0.006}}, "structure": {"cell": {"a": 9.251, "c": 13.128}, "sites": [["Ca", "6c", 0, 0, 0.338], ["Au", "6c", 0, 0, 0.1065], ["Au", "9d", 0.5, 0, 0.5], ["Zn", "18f", 0.3006, 0, 0], ["Zn", "18h", 0.1608, 0.8392, 0.4881]], "relaxed_in": "r²SCAN", "starting_structure": "a calculated one from the Alexandria database"}, "ground_state": {"method": "r²SCAN", "program": "our DFT code", "energy_above_hull_meV_per_atom": 85, "magnetic_order": "none"}, "notes_on_the_results": {"notes": ["Within 1.5 eV of the Fermi level the density of states, per eV and atom and averaged over about 0.1 eV, is highest (0.37) at −0.75 eV. Within 1.5 eV of the Fermi level it is lowest (0.21) at the upper end of that range.", "The rest of the states lies in shells that aren't named, such as most elements' outer s, or in no orbital, as between the atoms. At the Fermi level it is so large that the named shells are a poor description. Most metals' empty p shells aren't projected on, so their neighbours' counts and shares take in part of that weight."]}, "run_times": {"this_property": ["Our DFT code, r²SCAN single point with density of states, 2 runs (19 atoms, 5×5×5 k-mesh, 10×10×10 k-mesh for the density of states): 21 to 54 s each on 16 vCPUs.", "Of these, the runs added for the analysis of the shells (methods run: r²SCAN) used 14 vCPU-minutes.", "Of these, the runs added for the analysis of the Fermi level (methods run: r²SCAN) used 5.6 vCPU-minutes.", "A calculation may also rest on runs that weren't added for it."]}}